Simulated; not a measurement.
{"formula": "C16H13ClO2S", "space_group": "P-1", "property": "point defect", "of": {"defect": "C vacancy", "site": ["C", "2i", 0.3101, 0.0487, 1.0197]}, "method": {"name": "HSE06 supercell at one k-point, with the atoms held where r²SCAN+rVV10 left them after a search in PBEsol, and corrected for its size", "program": "VASP 6.6.1, with our DFT code for the band gap and the permittivities, and pydefect 0.10.1 for the correction"}, "notes": ["VASP then ran HSE06 on one of the defect's structures and on the perfect cell, with the atoms held. Those are the states that were stable in r²SCAN or might become so, and the hybrid hasn't tested any other charge. The valence-band top is the perfect cell's highest level, moved by r²SCAN's step from its k-point to the true top, and the gap of 3.5 eV is HSE06's by our DFT code.", "Only the nearest neighbours are listed, so longer bonds may be left out.", "The remaining notes are on the crystal's structure and ground state.", "In a crystal of molecules, the gap in r²SCAN+rVV10 was typically 35 to 45% narrower than by G₀W₀ in our tests."], "caution": "Some of these results are doubtful; see the notes after them.", "values": {"host_band_gap_eV": 3.48, "stable_charges": [0], "transition_levels": []}, "structure": {"cell": {"a": 8.394, "b": 7.443, "c": 10.994, "alpha": 90, "beta": 96.54, "gamma": 109.34}, "sites": [["C", "2i", -0.0142, 0.245, 0.4682], ["C", "2i", 0.0031, 0.2308, 0.2455], ["C", "2i", 0.0694, 0.8421, 0.8712], ["C", "2i", 0.0867, 0.8325, 0.6537], ["C", "2i", 0.0817, 0.7493, 0.4241], ["C", "2i", 0.0581, 0.3408, 0.6684], ["C", "2i", 0.0757, 0.3859, 0.7936], ["C", "2i", 0.2325, 0.9773, 0.8923], ["C", "2i", 0.248, 0.9718, 0.6743], ["C", "2i", 0.2031, 0.3881, 0.6072], ["C", "2i", 0.2395, 0.4768, 0.8498], ["C", "2i", 0.3101, 0.0487, 1.0197], ["C", "2i", 0.3203, 0.0416, 0.7919], ["C", "2i", 0.3195, 0.0395, 0.3364], ["C", "2i", 0.3662, 0.4789, 0.663], ["C", "2i", 0.3831, 0.5239, 0.7875], ["H", "2i", 0.0332, 0.644, 0.1562], ["H", "2i", -0.0005, 0.2113, 0.0514], ["H", "2i", 0.1266, 0.3418, 0.2593], ["H", "2i", 0.2388, 0.128, 0.0599], ["H", "2i", 0.2201, 1.0181, 0.2597], ["H", "2i", 0.3171, 0.0296, 0.5978], ["H", "2i", 0.3056, 0.1362, 0.4057], ["H", "2i", 0.4415, 0.1421, 1.0218], ["H", "2i", 0.3077, 0.9294, 0.0784], ["H", "2i", 0.4453, 0.1497, 0.8048], ["H", "2i", 0.4457, 0.0936, 0.3066], ["H", "2i", 0.4922, 0.4082, 0.1628], ["H", "2i", 0.5232, 0.4914, 0.3855], ["O", "2i", 0.1598, 0.3288, 0.4867], ["O", "2i", 0.3088, 0.6839, 0.301], ["S", "2i", 0.2987, 0.8122, 0.4026], ["Cl", "2i", 0.268, 0.5378, 1.006]], "relaxed_in": "r²SCAN+rVV10", "starting_structure": "a measured one from the Crystallography Open Database"}, "ground_state": {"method": "r²SCAN+rVV10", "program": "our DFT code", "energy_above_hull_meV_per_atom": 219, "magnetic_order": "none"}, "notes_on_the_results": {"notes": ["Charges from +2 to −2 were calculated, in a supercell of 132 atoms whose images lie 9.2 Å apart. There, at one mean-value k-point, away from Γ, VASP relaxed 15 defect structures with PBEsol, and then, with r²SCAN+rVV10, the best at each charge that the defect held. A relaxation stops, often at its first step in the second functional, once it is predicted to gain under 4 meV more in the first or 8 meV in the second, and that gain is counted. One that runs out of steps may have up to 50 meV left. The size correction (after Kumagai and Oba) uses a static permittivity of 2.6 to 4.7 by axis. Of two sites it is on the one that is lowest at a charge of 0, by 0.60 eV in PBEsol. Its other charges were started only there, and on another site its levels may differ. Of the 16 sites that C has, only three were calculated.", "The defect is neutral at every Fermi level, with no level found in the gap. No positive state was found to be stable in the gap. No negative state was found to be stable in the gap.", "Counting from the valence-band top, the study from r²SCAN+rVV10's energies, in the same gap, has no level in the gap.", "At a charge of 0, one H atom nearby moves 1.5 Å, and then has 1 H at 0.74 Å, while 2 other H atoms move 1.3 Å, and 4 atoms have between them formed 1 H–H bond of 0.74 Å and 1 C–H bond of 1.08 Å.", "It didn't settle on every site, so a lower one may have been missed.", "HSE06 often makes so wide a gap too narrow, by a few tenths of an eV or, in the widest, by over 2 eV, so levels may lie further from one edge or both than is given, and one just inside the true gap may be missed.", "The remaining notes are on the crystal's structure and ground state.", "The crystal's relaxation moved far from the starting structure.", "Its volume ends 6% smaller and its cell's b ends 8% shorter than in the measured structure from which it began. The calculation leaves out thermal and zero-point expansion."], "on_the_method": {"known_error": "This sort of defect wasn't checked systematically, but donors' levels deeper than 0.1 eV were 0.3 eV from measured ones on average, and anion vacancies' 0.5 eV."}}, "run_times": {"this_property": ["Our DFT code, r²SCAN single point, 2 runs (66 atoms): 13 s (18 k-points) and 26 s (60 k-points) on 16 vCPUs (Intel Xeon).", "Our DFT code, r²SCAN single point with band energies, 4 runs (66 atoms): from 11 s (40 k-points, bands at 4 k-points) to 43 s (18 k-points, bands at 96 k-points) on 16 vCPUs, summing to 91 s.", "Our DFT code, HSE06 single point with band energies (66 atoms, 18 k-points, bands at 2 k-points): 4.5 min on 32 vCPUs (Intel Xeon).", "Our DFT code, r²SCAN DFPT Γ-point phonons, permittivity and Born charges with their ground state (66 atoms, 24 k-points, further k-points of its own for the field's response): 3.0 min on 16 vCPUs (AMD EPYC).", "pydefect, finite-size charge corrections, 11 runs: 2 to 4 s each on 4 vCPUs (AMD EPYC), summing to 33 s.", "Its runs, timed or not, include those on the perfect crystal, and the semilocal search for the defect's structures."]}}